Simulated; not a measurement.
{"series": "Films of Ni2Al3 (D513) with diffuse faces", "what_changes": "the face and the current's direction", "about": "These values are gathered from the members' own records, and the series may have further members that aren't given here. A pair of members is compared in the methods that have both. The methods disagree on it if two put it in opposite orders, each by more than any stated margin, and it's otherwise too close to tell if one is within that margin. Signs are counted likewise. A percentage is null where the mean size is within the margin. Agreement between methods doesn't show that they're right.", "quantities": [{"quantity": "the resistivity at 10 nm and 295 K, in µΩ cm", "methods_and_checks": ["Plane-wave PAW DFT, on perfect crystals, each at its functional's own 0 K lattice. Each film or square line is a flawless single crystal at 295 K, with the bulk's bands, and with walls that are assumed to scatter every electron diffusely. Grain boundaries, liners, surface states and confinement are left out, so the narrowest widths only show that model's limit. It's solved in the relaxation-time approximation, in which each state takes the transport time of the nearest patch of the Fermi surface in the bulk's full Boltzmann solution for scattering by phonons. A mean is over 192 evenly spread orientations, as for long grains in series. This model passed its lab check on elemental metals' films. With diffuse faces the main method differed from 16 measured rises in resistivity of thin single-crystal films, of 6 elemental metals and nearly all from one laboratory, by 39% on average (12 too low), where our limit for passing is 50%, and gave about half of the one magnet's. It differed from 12 less certain values by a factor of 1.5 on average. An earlier study of this model missed a stricter limit on more films. Lines are unchecked. No compound has a firm check. The indices count a conventional cell whose a, b and c are 4.01, 4.01 and 4.87 Å."], "members": [{"member": "(0001), with the current along [11-20]", "r²SCAN": 9.17, "PBEsol": 9.36, "RPBE": 10.2}, {"member": "(0001), with the current at right angles to [11-20]", "r²SCAN": 9.17, "PBEsol": 9.36, "RPBE": 10.2}, {"member": "(10-10), with the current along [-12-10]", "r²SCAN": 10.6, "PBEsol": 10.8, "RPBE": 11.7}, {"member": "(10-10), with the current at right angles to [-12-10]", "r²SCAN": 13.2, "PBEsol": 12.6, "RPBE": 13.8}, {"member": "(11-20), with the current along [0001]", "r²SCAN": 12.6, "PBEsol": 12.1, "RPBE": 13.3}, {"member": "(11-20), with the current at right angles to [0001]", "r²SCAN": 9.49, "PBEsol": 9.45, "RPBE": 10.2}, {"member": "(10-11), with the current along [-12-10]", "r²SCAN": 10.1, "PBEsol": 10.2, "RPBE": 11.1}, {"member": "(10-11), with the current at right angles to [-12-10]", "r²SCAN": 17.2, "PBEsol": 16.6, "RPBE": 17.7}], "agreement": {"margin": 0.1, "all methods": {"on_each_member's_sign": {"agree": 8, "disagree": 0}, "on_each_pair's_order": {"agree": 25, "disagree": 0, "too_close_to_tell": 3}}, "PBEsol against r²SCAN": {"on_each_member's_sign": {"agree": 8, "disagree": 0}, "on_each_pair's_order": {"agree": 25, "disagree": 0, "too_close_to_tell": 3}, "mean_difference": -0.132, "mean_absolute_difference_as_percent_of_the_mean_size": 2.6, "mean_absolute_difference_in_changes_between_members_as_percent_of_their_mean_size": 13.6}, "RPBE against r²SCAN": {"on_each_member's_sign": {"agree": 8, "disagree": 0}, "on_each_pair's_order": {"agree": 25, "disagree": 0, "too_close_to_tell": 3}, "mean_difference": 0.834, "mean_absolute_difference_as_percent_of_the_mean_size": 7.3, "mean_absolute_difference_in_changes_between_members_as_percent_of_their_mean_size": 8.9}}}]}